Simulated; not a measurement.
{"fragment": "(CH3)3CNH2", "formula": "C4H11N", "covered_by": "(MeCp)*, 3 in the cell, or 1.9 a nm²", "abbreviations": {"MeCp": "methylcyclopentadienyl, C6H7"}, "face": "Ir(111)", "about": "Part of a network of reactions for the thermal atomic layer deposition of Ir on itself. The slab was cut from the crystal at rev-vdW-DF2's lattice (a = 3.859 Å), and is 11.1 Å thick, with its lowest 67% of atoms held. In rev-vdW-DF2's tests of this slab with Cl, CO and an adatom, a finer k-mesh than the energies' moved an energy of adsorption by up to 0.02 eV (1.0%), a wider cell (where the site was the same) by 0.05 eV (2.3%), and more held layers by 0.06 eV (2.9%), where the percentages are of those energies' mean size.", "method": "Plane-wave PAW DFT in our DFT code. rev-vdW-DF2 made the structures and vibrations, from starts that learned potentials proposed, and r²SCAN+rVV10, optB88-vdW and RPBE are single points on those structures. optB88-vdW is close kin to rev-vdW-DF2, so their agreement shows little. RPBE has no dispersion, so it binds large fragments too weakly, to the slab and to each other. A star marks what is adsorbed. Energies are electronic, with no zero-point energy unless they say so. PET-MAD ran with D3 dispersion. The slab is Ir150, with its lowest 100 atoms held, in a cell of 1.61 nm² by 30 Å, with a dipole correction. Its k-mesh is 2×2 shifted for structures and 3×3 shifted for energies, which are extrapolated from a Gaussian smearing of 0.2 eV. Each energy had a search for lower electronic states. rev-vdW-DF2's also tested for a magnet, and the other methods have spin only where it found one. In a bond or a structure the slab's atoms are marked (s) and the layer's (l), and z is from the slab's highest atom under the layer alone. Atoms count as bonded within 1.22 times the sum of their covalent radii plus 0.1 Å, and hollows of different stacking aren't told apart. Wavenumbers are with the slab held still, so by the reduced mass the stretch of a bond to one of its atoms is too low, by up to about half where that atom is much the lighter. The layer is held still too, so the stretch of a heavy atom's bond to one of its light atoms can be several times too low. The layer's copies are spectators, and whatever the equation names is added to them. Every structure has that same count, which stay whole on the slab but are arranged anew, and its energy is taken against the layer alone, as its own search arranged it, which needn't be the lowest way. What is added can squeeze the spectators into the rest of a small cell, which can cost more than on a wide face at this coverage. Only a metal atom that is added, bare or in a complex, may bond to spectators, and not if one of its ligands is their like. Any other bond to one counts as another species, and so as another step. Whether such a layer would form, or last at a process's temperature, isn't tested here.", "the_layer_alone_in_rev-vdW-DF2": {"copies_by_their_bonds": {"C to 1 Ir (×5)": 3}}, "known_errors": ["Against 9 binding energies of H, O and small molecules on Ru, Rh and Ir, derived from measurements, the mean absolute error was 0.33 eV (29% of the mean size) in rev-vdW-DF2, 0.49 (43%) in r²SCAN+rVV10, 0.33 (29%) in optB88-vdW and 0.29 (25%) in RPBE. In rev-vdW-DF2, all of them were too strong. RPBE's error is mostly that of NH₃ and two alkanes, which it binds too weakly or not at all. In rev-vdW-DF2, 7 differences between them of over 0.2 eV (0.61 on average) were 25% off, and 100% had the right sign. So rev-vdW-DF2 missed our pass mark (0.2 eV and 25%, with differences under 50% off and 85% right in sign). Trends between faces are barely tested. No measured case had a halogen, a precursor or a large ligand, or was on Mo or a compound.", "That check is of clean faces. Among spectators only two values were checked, water's binding among O on Ru and CO's barrier to burning among O on Rh (with 0.44 of a layer, against the measured 0.5), and the mean absolute error was 0.18 eV (20% of the mean size) in rev-vdW-DF2, 0.33 (37%) in r²SCAN+rVV10, 0.18 (21%) in optB88-vdW and 0.27 (30%) in RPBE. These are too few for a pass.", "A lower arrangement may exist. A fragment that is no step's reactant has seldom had such a start.", "Of 161 random states and tops on covered faces, a search twice as long from another seed found one lower by over 0.1 eV for 29 (18%), by 1.12 eV at most, and only a higher one for 25. It found one for 1 of the 2 that had none.", "In 14 random cases with no spin in the narrower cells, VASP's r²SCAN+rVV10 gave the saddles' heights over their two ends within 0.008 eV of this program's on average (1.0% of their mean size), and 0.04 eV at worst."], "search": "The learned potential PET-MAD relaxed 73 starts, and then 32 changes to the lowest. Another learned potential relaxed the lowest again. DFT relaxed 3 of the proposed structures.", "reaction": "(CH3)3CNH2(g) → (CH3)3CNH2*", "its_energy_eV": {"covered": {"rev-vdW-DF2": -1.29, "r²SCAN+rVV10": -1.52, "optB88-vdW": -1.42, "RPBE": 0.13, "range": "1.65 eV, 151% of their mean size (0.23 eV without RPBE)", "signs": "differ, but only by RPBE's"}, "clean": {"rev-vdW-DF2": -1.57, "r²SCAN+rVV10": -1.83, "optB88-vdW": -1.62, "RPBE": -0.43}}, "rise_from_the_clean_face_eV": {"rev-vdW-DF2": 0.28, "r²SCAN+rVV10": 0.31, "optB88-vdW": 0.2, "RPBE": 0.55, "range": "0.35 eV, 104% of their mean size (0.11 eV without RPBE)", "signs": "agree"}, "in_rev-vdW-DF2": {"bonded": "N to 1 Ir", "bonded_on_the_clean_face": "N to 1 Ir", "bonds_to_the_slab_Å": {"N14–Ir(s)": [2.19]}, "own_bonds_Å": {"C1–C5": 1.52, "C5–C6": 1.52, "C5–C10": 1.54, "C5–N14": 1.51}, "bader_charge_e": 0.15, "bader_charges_e": {"C1": 0.01, "C5": 0.32, "C6": 0.01, "C10": 0.02, "N14": -0.93}, "work_function_eV": {"the_layer_alone": 4.01, "with_it": 3.52}, "wavenumbers_cm-1": "51 69 73 115 146 203 234 278 287 327 363 405 436 548 645 737 862 911 919 935 995 1006 1095 1106 1176 1235 1297 1345 1346 1374 1405 1411 1415 1429 1448 1452 1542 2865 2870 2932 2958 2962 2995 2998 3000 3012 3246 3307", "to_the_nearest_spectators_Å": ["H7–H(l) 2.30", "H8–H(l) 2.64", "C1–H(l) 2.77"], "structure_Å": "C1 0.00 0.00 3.22; H2 0.58 0.32 4.10; H3 0.53 0.33 2.30; H4 -0.03 -1.10 3.20; C5 -1.40 0.59 3.27; C6 -1.36 2.11 3.23; H7 -2.38 2.54 3.23; H8 -0.85 2.47 2.32; H9 -0.83 2.50 4.12; C10 -2.13 0.11 4.54; H11 -1.60 0.45 5.44; H12 -2.19 -0.99 4.57; H13 -3.16 0.52 4.58; N14 -2.20 0.08 2.10; H15 -3.17 0.44 2.18; H16 -2.28 -0.94 2.17; Ir(s) -1.91 0.28 -0.06; H(l) -2.76 4.75 2.74; H(l) 1.50 3.68 2.39; H(l) 2.41 -1.28 2.73"}, "notes": ["Some of the clean face's values are from a cell of another width."], "run_times": ["a search for a fragment's layers with the learned potential PET-MAD (241 atoms): 2,875 s on 16 vCPUs (AMD EPYC).", "anneals by molecular dynamics, and relaxations with a learned potential, and not DFT (189 atoms): 151 s on one shared H100.", "relaxations with a learned potential, and not DFT, 2 runs (189 to 205 atoms): 2 s each on one shared H100.", "rev-vdW-DF2 relaxation of a slab in our DFT code, 7 runs (189 to 205 atoms): 233 to 2,140 s each on 16 vCPUs (AMD EPYC, Intel Xeon).", "a run of our DFT code that needed more memory (189 atoms): 253 s on 16 vCPUs (AMD EPYC).", "rev-vdW-DF2 single point on a slab in our DFT code, with a search for lower electronic states, 2 runs (189 to 205 atoms): 839 to 1,176 s each on 32 vCPUs (AMD EPYC).", "a search for a fragment's poses with the learned potential PET-MAD (166 atoms): 1,036 s on 16 vCPUs (AMD EPYC).", "a search for a fragment's poses among spectators with the learned potential PET-MAD (205 atoms): 1,090 s on 16 vCPUs (Intel Xeon).", "r²SCAN+rVV10 single point on a slab in our DFT code, with a search for lower electronic states (189 atoms): 682 s on 16 vCPUs (AMD EPYC).", "optB88-vdW single point on a slab in our DFT code, with a search for lower electronic states (189 atoms): 251 s on 16 vCPUs (AMD EPYC).", "RPBE single point on a slab in our DFT code, with a search for lower electronic states (189 atoms): 181 s on 16 vCPUs (AMD EPYC).", "rev-vdW-DF2 single point on a slab in our DFT code, with a search for lower electronic states (189 atoms): 160 s on 16 vCPUs (AMD EPYC).", "rev-vdW-DF2 force constants of an adsorbate by finite differences in our DFT code, 3 runs (205 atoms): 2,096 to 3,787 s each on 16 vCPUs (AMD EPYC, Intel Xeon).", "r²SCAN+rVV10 single point on a slab in our DFT code, with a search for lower electronic states (205 atoms): 846 s on 32 vCPUs (Intel Xeon).", "optB88-vdW single point on a slab in our DFT code, with a search for lower electronic states (205 atoms): 127 s on 32 vCPUs (AMD EPYC).", "RPBE single point on a slab in our DFT code, with a search for lower electronic states (205 atoms): 150 s on 32 vCPUs (Intel Xeon)."]}